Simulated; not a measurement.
{"series": "Permittivity and gap: a (hkl) superlattice of perovskite SrTiO₃ and LaAlO₃, with 1 and 1 planes of cations in turn, stress-free", "what_changes": "the layers' plane", "about": "These values are gathered from the members' own records, and the series may have further members that aren't given here. A pair of members is compared in the methods that have both. The methods disagree on it if two put it in opposite orders, each by more than any stated margin, and it's otherwise too close to tell if one is within that margin. Signs are counted likewise. A percentage is null where the mean size is within the margin. Agreement between methods doesn't show that they're right.", "quantities": [{"quantity": "1000 over the static permittivity normal to the layers", "methods_and_checks": ["DFT in VASP at 0 K, in small ordered cells, from structures that the learned potential PET-MAD proposed. Each functional has its own relaxations. A ferroelectric cell's permittivity is that of one frozen domain. So a dopant or strain that makes it more polar can lower it here, and yet raise it at room temperature, by bringing the Curie point nearer. No such permittivity has a check against measurements. Of the checks against measurements that bear on such cells, r²SCAN+rVV10 passed 2 and missed 2, as the members' records say. None was of a superlattice. Undoped SrTiO₃ is slightly ferroelectric here in r²SCAN+rVV10 and PBEsol, but not in the LDA, so a change that undoes this can raise its permittivity. The real crystal isn't polar even when cold, because of its ions' quantum motion, which is left out here."], "members": [{"member": "(001)", "r²SCAN+rVV10": 37.5, "PBEsol": 35.4, "LDA": 38.5}, {"member": "(110)", "note": "Its own record lists a doubt.", "r²SCAN+rVV10": 20.4, "PBEsol": 17.9, "LDA": 20.8}, {"member": "(111)", "note": "In r²SCAN+rVV10 a direction is too flat to resolve, so the value may be as low as 0. Its own record lists a doubt.", "r²SCAN+rVV10": 16.9, "LDA": 25.2}]}, {"quantity": "1000 over the mean static permittivity", "methods_and_checks": ["DFT in VASP at 0 K, in small ordered cells, from structures that the learned potential PET-MAD proposed. Each functional has its own relaxations. A ferroelectric cell's permittivity is that of one frozen domain. So a dopant or strain that makes it more polar can lower it here, and yet raise it at room temperature, by bringing the Curie point nearer. No such permittivity has a check against measurements. Of the checks against measurements that bear on such cells, r²SCAN+rVV10 passed 2 and missed 2, as the members' records say. None was of a superlattice. Undoped SrTiO₃ is slightly ferroelectric here in r²SCAN+rVV10 and PBEsol, but not in the LDA, so a change that undoes this can raise its permittivity. The real crystal isn't polar even when cold, because of its ions' quantum motion, which is left out here."], "members": [{"member": "(001)", "r²SCAN+rVV10": 18.5, "PBEsol": 15.7, "LDA": 20.3}, {"member": "(110)", "note": "Its own record lists a doubt.", "r²SCAN+rVV10": 24.8, "PBEsol": 22.5, "LDA": 25.6}, {"member": "(111)", "note": "In r²SCAN+rVV10 a direction is too flat to resolve, so the value may be as low as 0. Its own record lists a doubt.", "r²SCAN+rVV10": 16.9, "LDA": 25.3}]}, {"quantity": "the permittivity between fields of ±1 MV/cm normal to the layers", "methods_and_checks": ["DFT in VASP at 0 K, in small ordered cells, from structures that the learned potential PET-MAD proposed. Each functional has its own relaxations. Of the checks against measurements that bear on such cells, r²SCAN+rVV10 passed none and missed 1, as the members' records say. None was of a superlattice."], "members": [{"member": "(001)", "r²SCAN+rVV10": 26.7, "PBEsol": 28.2, "LDA": 25.9}, {"member": "(110)", "note": "Its own record lists a doubt.", "r²SCAN+rVV10": 49.0, "PBEsol": 55.6, "LDA": 48.0}, {"member": "(111)", "note": "Its own record lists a doubt.", "r²SCAN+rVV10": 44.9, "PBEsol": 53.1, "LDA": 40.9}], "agreement": {"margin": 1.4, "all methods": {"on_each_member's_sign": {"agree": 3, "disagree": 0}, "on_each_pair's_order": {"agree": 3, "disagree": 0}}, "PBEsol against r²SCAN+rVV10": {"on_each_member's_sign": {"agree": 3, "disagree": 0}, "on_each_pair's_order": {"agree": 3, "disagree": 0}, "mean_difference": 5.43, "mean_absolute_difference_as_percent_of_the_mean_size": 13.5, "mean_absolute_difference_in_changes_between_members_as_percent_of_their_mean_size": 30.0}, "LDA against r²SCAN+rVV10": {"on_each_member's_sign": {"agree": 3, "disagree": 0}, "on_each_pair's_order": {"agree": 3, "disagree": 0}, "mean_difference": -1.93, "mean_absolute_difference_as_percent_of_the_mean_size": 4.8, "mean_absolute_difference_in_changes_between_members_as_percent_of_their_mean_size": 14.3}}}, {"quantity": "the gap, in eV", "methods_and_checks": ["DFT in VASP at 0 K, in small ordered cells, from structures that the learned potential PET-MAD proposed. Each functional has its own relaxations, but for the hybrids and any G₀W₀, which are on the r²SCAN+rVV10 structures. Of the checks against measurements that bear on such cells, HSE06 passed 1 and missed none, as the members' records say. None was of a superlattice."], "members": [{"member": "(001)", "r²SCAN+rVV10": 2.31, "PBEsol": 1.99, "LDA": 1.97, "HSE06": 3.45, "dielectric-dependent hybrid": 3.63}, {"member": "(110)", "note": "Its own record lists a doubt.", "r²SCAN+rVV10": 2.99, "PBEsol": 2.66, "LDA": 2.67, "HSE06": 4.18, "dielectric-dependent hybrid": 4.36}, {"member": "(111)", "note": "Its own record lists a doubt.", "r²SCAN+rVV10": 3.41, "PBEsol": 3.06, "LDA": 3.08, "HSE06": 4.63, "dielectric-dependent hybrid": 4.83}], "agreement": {"margin": 0.02, "all methods": {"on_each_member's_sign": {"agree": 3, "disagree": 0}, "on_each_pair's_order": {"agree": 3, "disagree": 0}}, "PBEsol against r²SCAN+rVV10": {"on_each_member's_sign": {"agree": 3, "disagree": 0}, "on_each_pair's_order": {"agree": 3, "disagree": 0}, "mean_difference": -0.333, "mean_absolute_difference_as_percent_of_the_mean_size": 11.5, "mean_absolute_difference_in_changes_between_members_as_percent_of_their_mean_size": 2.7}, "LDA against r²SCAN+rVV10": {"on_each_member's_sign": {"agree": 3, "disagree": 0}, "on_each_pair's_order": {"agree": 3, "disagree": 0}, "mean_difference": -0.33, "mean_absolute_difference_as_percent_of_the_mean_size": 11.4, "mean_absolute_difference_in_changes_between_members_as_percent_of_their_mean_size": 1.8}, "HSE06 against r²SCAN+rVV10": {"on_each_member's_sign": {"agree": 3, "disagree": 0}, "on_each_pair's_order": {"agree": 3, "disagree": 0}, "mean_difference": 1.18, "mean_absolute_difference_as_percent_of_the_mean_size": 40.8, "mean_absolute_difference_in_changes_between_members_as_percent_of_their_mean_size": 7.3}, "dielectric-dependent hybrid against r²SCAN+rVV10": {"on_each_member's_sign": {"agree": 3, "disagree": 0}, "on_each_pair's_order": {"agree": 3, "disagree": 0}, "mean_difference": 1.37, "mean_absolute_difference_as_percent_of_the_mean_size": 47.2, "mean_absolute_difference_in_changes_between_members_as_percent_of_their_mean_size": 9.1}}}]}